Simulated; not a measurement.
{"formula": "Li2NpSbTe4", "space_group": "P2/m", "property": "effective masses", "method": {"name": "r²SCAN+rVV10 without spin–orbit coupling or phonons, as the bare bands' conductivity masses, averaged over each edge's carriers at 300 K", "program": "The DFT code and BoltzTraP2 26.3.1", "known_error": "We have no test on magnets or on f bands, whose masses depend strongly on the functional."}, "notes": ["A carrier's mass is the harmonic mean over directions.", "The distance to the next band is the least at one k-point, among the states within 0.1 eV of the edge.", "The moments are held in their order, which a real crystal may have lost at 300 K. Another order, even of nearly the same energy, can halve or double a heavy mass.", "Values are capped at 50 mₑ. A heavier mass is only rough, and the interpolation's noise can make it far too light.", "In reality an actinide's 5f bands are much changed by spin–orbit coupling and by correlation, which are left out, so the figures for any edge that is made of them are only a rough guide.", "The remaining notes are on the crystal's structure and ground state.", "A partly filled 5f shell has several states in r²SCAN, and a calculation can end in one that is up to 0.1 eV per atom above the lowest, with another gap and another ranking of the magnetic orders.", "The ground state's moments on neptunium are the spins alone, without the orbital moments that spin–orbit coupling brings. The real moments on neptunium, and their order, may be quite different, or they may vanish.", "The ground state's two gaps alone don't show whether spin–orbit coupling has inverted the bands.", "With moments on an open 5f shell, the gap in r²SCAN+rVV10 was typically one to two thirds of HSE06's in our tests, both without spin–orbit coupling, which may narrow them.", "With spin–orbit coupling a gap in r²SCAN+rVV10 is usually too narrow, unless the bands are inverted, so it needn't be nearer the real one than the gap without.", "r²SCAN+rVV10 can choose the wrong magnetic order, or give one to a crystal that really has none."], "caution": "Some of these results are doubtful; see the notes after them.", "values": {"electron_mass_mₑ": 0.31, "electron_masses_by_direction_mₑ": {"along b": 0.18, "at 4° from c": 0.38, "at 4° from the normal to the bc plane": 0.6}, "electron_density_of_states_mass_mₑ": 0.48, "effective_density_of_conduction_states_at_300_K_per_cm3": 8.5e+18, "distance_to_the_next_conduction_band_of_its_spin_eV": 0.0, "hole_mass_mₑ": 0.52, "hole_masses_by_direction_mₑ": {"along b": 0.19, "along [101]": 1.6, "along [10−1]": "over 50"}, "hole_density_of_states_mass_mₑ": 1.4, "effective_density_of_valence_states_at_300_K_per_cm3": 4e+19, "distance_to_the_next_valence_band_of_its_spin_eV": 0.34}, "structure": {"cell": {"a": 7.453, "b": 4.373, "c": 7.578, "beta": 109.87}, "sites": [["Li", "1a", 0, 0, 0], ["Li", "1f", 0, 0.5, 0.5], ["Np", "1e", 0.5, 0.5, 0], ["Sb", "1g", 0.5, 0, 0.5], ["Te", "2m", 0.2386, 0, 0.7402], ["Te", "2n", 0.2418, 0.5, 0.2539]], "relaxed_in": "r²SCAN+rVV10", "starting_structure": "a calculated one from the Alexandria database"}, "ground_state": {"method": "r²SCAN+rVV10", "program": "dft", "energy_above_hull_meV_per_atom": 40, "magnetic_order": "antiferromagnetic"}, "notes_on_the_results": {"notes": ["Holes: 0.19 mₑ along b, 1.62 along [101] and 120 along [10−1], with a harmonic mean of 0.52. Their density-of-states mass, with all bands and valleys, is 1.36 mₑ. At the edge's own wavevector, the next band of its spin lies 0.61 eV lower. Among the states within 0.1 eV of the edge, that vertical distance falls to about 0.34 eV.", "The gap of these bands, 0.63 eV, is well under HSE06's, 1.16, so a light band's mass is probably too light.", "The magnetic cell is twice as large as the crystal's primitive cell. That folds the bands, so the next band can be the same one, brought from another wavevector."]}, "run_times": {"this_property": ["r²SCAN+rVV10 single point with band energies, 6 runs (16 atoms, 84 k-points, spin-polarised): from 2.1 min (bands at 39 k-points) to 3.6 min (bands at 265 k-points) on 16 vCPUs (AMD EPYC), summing to 17 min.", "BoltzTraP2, band interpolation and Boltzmann transport (16 atoms, 10 bands, 755 irreducible k-points): 22 s on 4 vCPUs (Intel Xeon).", "Together these used 4.6 vCPU-hours."]}}